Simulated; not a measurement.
{"formula": "YbAcON", "space_group": "Pca2_1", "property": "orbital make-up of the electronic states", "method": {"name": "r²SCAN, with Löwdin's projections of the states", "program": "our DFT code", "known_error": "In our tests on 61 crystals, our DFT code and VASP agreed within 0.05 eV on a centre and 1 point on a share nine times in ten, but another choice of orbitals often changes a share by 10 to 60% of itself, and typically moves a centre by 0.1 eV, or by 0.3 for an early metal's d and 0.7 for a metal's p."}, "notes": ["Our DFT code projects the states on free atoms' orbitals, made orthogonal by Löwdin's method, and our own script averages over energy, so counts and shares are approximate.", "A shell's centre is the mean energy of the middle 80% of its filled states, over all its element's atoms, and its marks are the means around their 10% and 90% points. Its count includes its share of the bonds, so a formally empty shell has one too.", "What a shell has below the lowest energy that is counted, as in the 2s bands of N, O and F, is left out, so its count can be short.", "Energies are from the valence-band top, and states are counted down to −12 eV. A shell may have gaps between its marks, so its centre is a mean and needn't be a level. Weight in a distant band can pull a mark far out, and the centre too.", "The shares of the highest filled and the lowest empty state are means over any states that are degenerate with them. Those within 0.3 eV can differ, since a flatter band nearby can outweigh that state.", "The rest of the states lies in shells that aren't named, such as most elements' outer s, or in no orbital, as between the atoms. Most metals' empty p shells aren't projected on, so their neighbours' counts and shares take in part of that weight.", "The d shells of Yb and Ac are wide enough to take in part of the neighbours' states, so their weight in the filled states can be too high.", "The f shell of Ac is empty in the free atom, so its count is mixed in from other states, and its weight in the filled states depends much on the projection.", "r²SCAN puts the empty f levels of Ac too low, so their share of the lowest empty states can be too high.", "These states are calculated without spin–orbit coupling, which would split Yb 4f, and could mix or swap the make-up of the band edges.", "The remaining notes are on the crystal's structure and ground state.", "r²SCAN binds trivalent Yb too weakly, by about 0.6 eV for each Yb atom beyond its usual error, and divalent YbCl₂ by 0.4, in our tests against measurement.", "r²SCAN puts ytterbium's filled 4f states too high, so the real gap may be much wider than r²SCAN's.", "With spin–orbit coupling a gap in r²SCAN is usually too narrow, so it needn't be nearer the real one than the gap without."], "structure": {"cell": {"a": 6.641, "b": 8.426, "c": 5.823}, "sites": [["Yb", "4a", 0.0777, 0.112, 0], ["Ac", "4a", 0.0587, 0.6421, 0.0045], ["O", "4a", 0.1032, 0.0961, 0.6206], ["N", "4a", 0.0652, 0.6424, 0.5512]], "relaxed_in": "r²SCAN", "starting_structure": "a calculated one from the Open Quantum Materials Database"}, "values": {"filled_shells": {"Yb 5d": {"electrons_per_atom": 1.0, "centre_eV": -4.37, "lower_mark_eV": -5.7, "upper_mark_eV": -1.2}, "Yb 4f": {"electrons_per_atom": 13.7, "centre_eV": -0.15, "lower_mark_eV": -0.2, "upper_mark_eV": 0.0}, "Ac 6d": {"electrons_per_atom": 1.3, "centre_eV": -3.25, "lower_mark_eV": -5.2, "upper_mark_eV": -1.4}, "Ac 5f": {"electrons_per_atom": 0.3, "centre_eV": -3.18, "lower_mark_eV": -5.2, "upper_mark_eV": -1.5}, "O 2p": {"electrons_per_atom": 4.8, "centre_eV": -5.19, "lower_mark_eV": -5.7, "upper_mark_eV": -4.6}, "N 2p": {"electrons_per_atom": 3.9, "centre_eV": -2.88, "lower_mark_eV": -3.6, "upper_mark_eV": -2.2}}, "shares_within_0.3_eV_of_the_valence_band_top_percent": {"Yb 4f": 97, "Ac 6d": 1, "Yb 5d": 1}, "shares_within_0.3_eV_of_the_conduction_band_bottom_percent": {"Ac 6d": 32, "Yb 4f": 29, "Yb 5d": 9, "Ac 5f": 8, "N 2p": 4, "O 2p": 2, "the rest": 15}, "shares_of_the_highest_filled_state_percent": {"Yb 4f": 96, "O 2p": 1, "Yb 5d": 1, "the rest": 1}, "shares_of_the_lowest_empty_state_percent": {"Yb 4f": 57, "Ac 6d": 10, "Yb 5d": 6, "Ac 5f": 4, "N 2p": 1, "the rest": 22}}, "ground_state": {"method": "r²SCAN", "program": "our DFT code", "energy_above_hull_meV_per_atom": 111, "magnetic_order": "none"}, "notes_on_the_results": {"notes": ["The remaining notes are on the crystal's structure and ground state.", "One compound that might be among its lowest competing phases, YbAc₉ (structure by analogy, space group Amm2, with 20 atoms in its primitive cell), went uncalculated, so the energy above the hull may be too low.", "Spin–orbit coupling takes the ground state's density of states at the Fermi level from 0.00 to 1.39 per eV per atom."]}, "run_times": {"this_property": ["Our DFT code, r²SCAN single point with density of states (16 atoms, 100 k-points, 630-point k-mesh for the density of states): 87 s on 16 vCPUs (AMD EPYC)."]}}